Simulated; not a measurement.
{"material": "amorphous In₇₀Hf₃₀ oxide", "nominal_atomic_percent": {"Hf": 11.32, "In": 26.42, "O": 62.26}, "how_its_cells_were_made": "The learned potential PET-MAD-S 1.6 cooled 6 melts of about 98 atoms (starting temperature 4300 to 4500 K) at 94 to 300 K/ps, with its pressure corrected to DFT's, to 45% of their starting temperature, and then to 300 K in a few ps. VASP, in r²SCAN+rVV10 without spin, then relaxed each glass's atoms and volume at 0 K. Springs kept the hot anions from pairing. So fast a quench leaves more disorder than a real glass has, and the composition may really crystallise or unmix.", "cell": "Number 2 of 6. One cell's values scatter about the glass's.", "atoms_in_the_cell": {"Hf": 11, "In": 26, "O": 61}, "structure": {"method": "A learned potential's quench, last relaxed in r²SCAN+rVV10 by our DFT code.", "cubic_cell_side_angstrom": 11.083, "positions_angstrom": {"Hf": [[6.04, 5.01, 7.61], [3.91, 4.44, 1.96], [0.69, 6.06, 8.67], [5.89, 7.22, 10.96], [7.48, 9.65, 1.47], [6.34, 4.05, 4.02], [6.44, 4.14, 10.95], [5.26, 7.09, 3.28], [8.48, 1.45, 0.13], [4.29, 10.17, 10.29], [8.96, 6.01, 6.07]], "In": [[3.11, 4.92, 5.84], [9.35, 8.99, 10.1], [2.36, 8.01, 5.38], [9.22, 4.28, 9.2], [0.27, 3.76, 0.65], [4.2, 2.3, 6.66], [6.42, 1.66, 8.74], [2.87, 9.58, 2.43], [8.5, 5.91, 2.0], [8.57, 0.04, 7.36], [8.22, 0.68, 3.84], [5.96, 8.38, 7.06], [3.1, 1.57, 3.94], [5.26, 1.22, 1.45], [0.51, 5.17, 3.51], [3.34, 2.5, 9.9], [0.3, 11.04, 4.92], [1.58, 7.69, 0.38], [7.86, 8.58, 4.61], [0.97, 2.76, 7.97], [3.32, 10.71, 7.26], [8.89, 2.89, 6.0], [3.43, 7.46, 8.51], [0.02, 0.24, 1.72], [10.73, 8.42, 3.02], [0.73, 9.34, 8.24]], "O": [[1.66, 4.69, 7.62], [0.96, 9.53, 1.43], [9.86, 9.82, 8.29], [3.61, 8.09, 3.63], [8.54, 3.45, 11.04], [1.77, 6.09, 4.86], [1.34, 2.93, 10.08], [0.09, 8.01, 9.89], [5.19, 3.96, 5.87], [6.0, 7.78, 4.99], [4.59, 6.21, 1.29], [9.95, 10.51, 3.35], [8.84, 8.03, 2.25], [7.55, 9.56, 6.47], [9.63, 7.58, 4.94], [0.76, 6.9, 2.14], [7.57, 4.53, 6.12], [1.27, 10.59, 6.67], [1.43, 7.55, 7.36], [4.37, 3.62, 0.22], [2.5, 2.97, 5.45], [4.09, 0.59, 5.58], [4.63, 2.72, 3.03], [7.29, 1.62, 6.85], [7.45, 5.92, 0.24], [6.35, 4.1, 1.94], [4.27, 6.06, 7.2], [3.88, 8.74, 6.72], [5.02, 0.03, 8.57], [10.41, 1.87, 0.8], [4.84, 3.14, 8.46], [1.9, 4.15, 2.09], [7.25, 3.89, 8.86], [9.26, 10.46, 0.54], [10.81, 5.14, 10.22], [10.12, 4.65, 2.16], [6.39, 2.02, 10.87], [1.17, 1.04, 3.36], [7.27, 5.84, 3.71], [6.23, 8.05, 1.83], [5.85, 10.37, 0.47], [8.23, 0.72, 9.38], [1.23, 9.25, 4.18], [7.14, 10.07, 3.48], [10.1, 4.64, 5.16], [10.02, 2.84, 7.83], [5.18, 8.35, 9.29], [7.49, 0.84, 1.81], [9.88, 5.91, 7.83], [7.18, 6.68, 7.32], [5.56, 5.64, 9.69], [2.63, 9.62, 9.06], [2.64, 1.58, 8.04], [7.76, 2.63, 4.16], [7.53, 8.49, 10.72], [4.5, 5.26, 3.79], [3.45, 8.75, 0.51], [3.64, 0.81, 11.06], [3.98, 0.13, 2.71], [2.29, 6.46, 9.93], [9.6, 0.87, 5.6]]}}, "density": {"method": "The volume that VASP's r²SCAN+rVV10 gave after the learned potential's quench.", "known_error": "It was 4% from the measured density (root mean square) in 45 oxide glasses and dense films.", "g_per_cm3": 7.23}, "thermal_conductivity": {"method": "Calculated by the harmonic theory of Allen and Feldman, in r²SCAN+rVV10 without spin, by our plane-wave PAW DFT code. That relaxed the cell's atoms again at its volume, to 0.003 eV/Å, and found its force constants by perturbation theory, at 500 eV and Γ. They were interpolated to 4×4×4 wavevectors, with the long-ranged forces of the Born charges. A mode's diffusivity sums its couplings to the others by the heat flux, and we gave that sum's delta function a Gaussian's standard deviation of 1 meV, which is four spacings of the lower half of the modes. The modes have Bose–Einstein statistics, and the structure is frozen at every temperature. Anharmonicity, the long free paths of sound waves, any electrons' heat and a film's interfaces are left out.", "known_error": "It usually reads low, and it failed its check on films. For about 55 bulk oxide glasses at room temperature, it gave a median 0.8 of the measured value, and 0.65 to 1.1 for eight in ten. About a quarter of those were measured as diffusivities, which we multiplied by our own heat capacities. For 19 oxide and nitride films the median was 0.8 too, but that range was 0.5 to 1.6, and it predicted the changes between one laboratory's films no better than assuming none. In–Zn and In–Ga–Zn oxides read 0.45 to 0.75, and no oxide of Hf or Zr could be checked. Other temperatures are nearly unchecked, and the cold values can be much lower still, as Si₃N₄'s was at 100 K.", "at_300_k_w_per_m_k": 0.717, "along_x_y_and_z_at_300_k_w_per_m_k": [0.685, 0.714, 0.752], "by_temperature_w_per_m_k": {"100 K": 0.398, "150 K": 0.522, "200 K": 0.61, "250 K": 0.673, "300 K": 0.717, "400 K": 0.771, "500 K": 0.8, "600 K": 0.817}}, "dielectric_response": {"method": "Perturbation theory in r²SCAN+rVV10 by our DFT code, on a shifted 2×2×2 mesh, with the ions' part from the harmonic modes at Γ. One soft mode can dominate that part in a cell.", "known_error": "These weren't themselves checked against measurements. In 356 oxide cells both constants were a median 2% above those of a method in VASP, whose static constant erred by about 25% against measured oxides. That one was 1.6 to 1.8 times too high for five of nine films with much La or Zr, and only 0.4 to 0.6 of the four highest measured constants, those of Nb₂O₅, SrTa₂O₆, LaLuO₃ and a bismuth borate.", "electronic_dielectric_constant": 4.19, "static_dielectric_constant": 17.4, "mean_born_charges_e": {"Hf": 4.83, "In": 3.21, "O": -2.24}}, "notes_on_the_results": {"remarks": ["1 of the 6 melts showed Bragg peaks at first, and ended amorphous only when cooled again, faster."]}, "run_times": ["r²SCAN+rVV10 relaxation, perturbation theory with a field and Allen–Feldman sums in our DFT code (98 atoms): 724 s on 16 vCPUs (AMD EPYC)."]}